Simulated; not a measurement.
{"material": "ZrO2 with Si on 6.25% of the cation sites and Sn on 6.25% of the cation sites, stress-free", "wanted": "its permittivity, stiffness and piezoelectric constants", "series": ["Fluorite oxides with 2 Si on cation sites and 2 Sn on cation sites, in a cell of 32 formula units, stress-free: the host changes", "ZrO2 with 2 Si on cation sites and 2 X on cation sites, in a cell of 32 formula units, stress-free: the element X changes", "ZrO2 with n Si on cation sites and n Sn on cation sites, in a cell of 32 formula units, stress-free: the number n changes"], "method": "Plane-wave PAW DFT in our DFT code, at 0 K, in a neutral periodic cell of 32 formula units, Zr28Si2Sn2O64, with a smooth cutoff centred at 570 eV (510 in HSE06). Structures were searched with the learned potential PET-MAD, and relaxed on the forces of r²SCAN+rVV10. The cations are in one fixed quasi-random arrangement. The search for the tetragonal phase leans against forms in which Hf and Zr lose their eighth bond, so such a form can lie lower. The cell's edges are relaxed and its angles held, but for the monoclinic one. Values in r²SCAN, PBEsol, LDA and HSE06 are each relaxed again in that functional, on its own lattice. Gaps are between the last filled and the first empty level on four k-points that include Γ, after a search for lower electronic states. Optical permittivities and Born charges are by perturbation theory, on k-points that our DFT code refines. The ions' harmonic response, the stiffness and the Berry phases are by finite differences on the k-point (¼, ¼, ¼), and in HSE06 on those four points.", "definitions": "Permittivities are relative and at fixed strain, stiffnesses are at fixed field, and piezoelectric constants are the proper ones. All are those of one domain, with no part from moving walls, hopping defects or a change of phase. Axes 1, 2 and 3 are x, y and z, which lie along or near each cell's a, b and c. In the polar phase a is the long axis, and c points along the polarisation as counted from the fluorite structure. The tetragonal phase has a cell like the fluorite's, and its fourfold axis is that of its largest shift, which is usually a. d33f is along c, with the plane across it clamped. A mean is a third of the trace. The effective polar frequency is that at which one vibration with all the Born charges' strength would give the ions' part of the permittivity. The shifts are means along axis 3, for a field or a strain along it, and linearity is tested only there. Coordinations are Hoppe's effective ones.", "known_errors": ["Mean errors of r²SCAN+rVV10 against measurements at room temperature, with marks that were set beforehand: monoclinic and polar fluorites' static permittivity, 17% on 4 values (mark 25%); bulk yttria-stabilised zirconia's static permittivity, 21% on 4 values (mark 20%) and 44% on 1 change with doping, which misses; doped tetragonal and cubic films' static permittivity, 41% on 6 values (mark 25%), which misses; yttria-stabilised zirconia's optical permittivity, 9% on 1 value (mark 10%).", "For HfO2 and its alloys alone, the sizes were off by these amounts: static permittivity −31 to +145% (8 values).", "For ZrO2 and its alloys alone, the sizes were off by these amounts: static permittivity −11 to +27% (6 values); optical permittivity +9% (1 value).", "Laboratories differ by up to about half on these permittivities. Stiffnesses, piezoelectric constants, strained films and uncompensated vacancies weren't checked against measurements.", "Against denser k-meshes, in one or two doped cells, the semilocal permittivities, stiffnesses and e33 moved by 0.2% at most, and the shears' e by under 2%, but the one k-point splits tetragonal HfO2's two equal principal values by up to 6%.", "In 16 polar cells VASP, along our DFT code's patterns of shifts, differed on average by 2.9% in the ions' part of ε33, 3.7% in e33 and 0.6% in C33.", "In 3 doped hafnias, the standard deviation between two or three quasi-random arrangements was 0 to 2% in the monoclinic phase's mean static permittivity, 1 to 5% in the polar one's, 18 to 39% in the tetragonal one's and 7 to 43% in e33.", "In 5 doped zirconias, the standard deviation between two or three quasi-random arrangements was 0 to 1% in the monoclinic phase's mean static permittivity, 1 to 10% in the polar one's, 2 to 7% in the tetragonal one's and 3 to 32% in e33."], "doubts": ["Some of these results are doubtful; see the notes after them."], "phases": {"polar orthorhombic (Pca2₁)": {"not_found": "It relaxed to a structure nearer to the tetragonal phase. It ended 0.25 Å rms from the pure tetragonal phase, with 0 atoms over 0.7 Å from its sites, and 11% of the way to the Pbcn phase."}, "tetragonal (P4₂/nmc)": {"mean_static_permittivity": {"r²SCAN+rVV10": 40.5, "r²SCAN": 39.6, "PBEsol": 41.2, "LDA": 37.5, "HSE06": 37.2}, "static_permittivity's_principal_values": {"r²SCAN+rVV10": [18.1, 50.3, 53.1], "r²SCAN": [18.4, 45.6, 54.7], "PBEsol": [19.2, 49.2, 55.1], "LDA": [20.2, 45.6, 46.6], "HSE06": [18.4, 41.2, 52.0]}, "mean_optical_permittivity": {"r²SCAN+rVV10": 4.91, "r²SCAN": 4.89, "PBEsol": 5.37, "LDA": 5.39, "HSE06": 4.57}, "gap_eV": {"r²SCAN+rVV10": 4.14, "r²SCAN": 4.16, "PBEsol": 3.52, "LDA": 3.38, "HSE06": 5.31}, "lattice_constants_A": {"r²SCAN+rVV10": [5.253, 5.054, 5.064], "r²SCAN": [5.28, 5.063, 5.075], "PBEsol": [5.235, 5.045, 5.057], "LDA": [5.145, 5.011, 5.022], "HSE06": [5.264, 5.046, 5.06]}, "share_of_Hf_and_Zr_with_eight_bonds_of_those_that_vacancies_allow": {"r²SCAN+rVV10": 0.75, "r²SCAN": 0.64, "PBEsol": 0.64, "LDA": 0.93, "HSE06": 0.57}, "no_value": {"r²SCAN+rVV10": "It's unstable against some strain, so nothing that rests on its stiffness is given."}, "what_explains_them_in_r²SCAN+rVV10": {"volume_per_cation_site_A3": 33.61, "density_g_per_cm3": 5.977, "by_element": {"Si": {"coordination": 4.0, "bond_A": 1.663, "bader_charge_e": 3.31, "mean_born_charge_e": 3.88, "shift_against_O_pm_per_MV_per_cm": 1.23}, "Zr": {"coordination": 6.2, "bond_A": 2.132, "bader_charge_e": 2.7, "mean_born_charge_e": 5.38, "shift_against_O_pm_per_MV_per_cm": 2.11}, "Sn": {"coordination": 6.3, "bond_A": 2.094, "bader_charge_e": 2.61, "mean_born_charge_e": 4.57, "shift_against_O_pm_per_MV_per_cm": 1.3}, "O": {"coordination": 2.9, "bond_A": 2.073, "bader_charge_e": -1.36, "mean_born_charge_e": -2.62}}, "largest_shear_stress_that_the_held_shape_leaves_GPa": 0.7, "anions'_mean_tetragonal_shift_along_a_b_c_A": [0.34, 0.05, 0.06], "effective_polar_frequency_per_cm": 227, "ions'_part_of_the_permittivity_33": {"linear": 47.1, "between fields of ±1 MV/cm": 47.3}}}, "monoclinic (P2₁/c)": {"mean_static_permittivity": {"r²SCAN+rVV10": 19.1, "r²SCAN": 19.4, "PBEsol": 19.7, "LDA": 19.5, "HSE06": 18.7}, "static_permittivity's_principal_values": {"r²SCAN+rVV10": [15.9, 19.3, 22.2], "r²SCAN": [16.1, 19.6, 22.4], "PBEsol": [16.6, 19.8, 22.6], "LDA": [16.6, 19.3, 22.8], "HSE06": [15.8, 18.9, 21.5]}, "mean_optical_permittivity": {"r²SCAN+rVV10": 4.74, "r²SCAN": 4.72, "PBEsol": 5.17, "LDA": 5.16, "HSE06": 4.41}, "Hill_bulk_and_shear_moduli_GPa": {"r²SCAN+rVV10": [193, 81]}, "gap_eV": {"r²SCAN+rVV10": 4.18, "r²SCAN": 4.16, "PBEsol": 3.5, "LDA": 3.46, "HSE06": 5.29}, "lattice_constants_A": {"r²SCAN+rVV10": [5.378, 5.109, 5.115], "r²SCAN": [5.394, 5.123, 5.13], "PBEsol": [5.355, 5.102, 5.127], "LDA": [5.298, 5.061, 5.095], "HSE06": [5.374, 5.114, 5.117]}, "what_explains_them_in_r²SCAN+rVV10": {"angles_deg": [90.0, 90.0, 98.4], "volume_per_cation_site_A3": 34.76, "density_g_per_cm3": 5.78, "by_element": {"Si": {"coordination": 4.8, "bond_A": 1.774, "bader_charge_e": 3.29, "mean_born_charge_e": 4.27, "shift_against_O_pm_per_MV_per_cm": 0.41}, "Zr": {"coordination": 6.3, "bond_A": 2.124, "bader_charge_e": 2.68, "mean_born_charge_e": 5.24, "shift_against_O_pm_per_MV_per_cm": 0.6}, "Sn": {"coordination": 6.2, "bond_A": 2.089, "bader_charge_e": 2.61, "mean_born_charge_e": 4.57, "shift_against_O_pm_per_MV_per_cm": 0.53}, "O": {"coordination": 3.0, "bond_A": 2.081, "bader_charge_e": -1.36, "mean_born_charge_e": -2.57}}, "largest_shear_stress_that_the_held_shape_leaves_GPa": 0.9, "effective_polar_frequency_per_cm": 350, "ions'_part_of_the_permittivity_33": {"linear": 14.6, "between fields of ±1 MV/cm": 14.7}}}}, "changes": {"from": "ZrO2, stress-free", "the tetragonal phase's mean static permittivity": {"r²SCAN+rVV10": -8.2, "r²SCAN": -17.2, "PBEsol": -10.3, "LDA": -2.7, "HSE06": -15.1, "methods_agree_on_the_sign": "yes"}, "the monoclinic phase's mean static permittivity": {"r²SCAN+rVV10": -0.7, "r²SCAN": -0.7, "PBEsol": -0.9, "LDA": 0.0, "HSE06": -0.5, "methods_agree_on_the_sign": "too close to tell"}}, "r²SCAN+rVV10_structure_of_the_tetragonal_phase": {"cell_A": [[10.507, 0.0, 0.0], [0.0, 10.108, 0.0], [0.0, 0.0, 10.128]], "fractional_positions": {"Si": "0.9996 0.9951 0.9932; 0.4995 0.4992 0.5055", "Zr": "0.0020 0.9985 0.4952; 0.9984 0.2313 0.2325; 0.0010 0.2341 0.7611; 0.9957 0.4963 0.9944; 0.9971 0.4951 0.4992; 0.9987 0.7623 0.2341; 0.9994 0.7596 0.7565; 0.2582 0.0125 0.2521; 0.2600 0.9971 0.7537; 0.2675 0.2610 0.0167; 0.2464 0.2502 0.5106; 0.2333 0.4921 0.7519; 0.2611 0.7559 0.9905; 0.2404 0.7471 0.4876; 0.5007 0.0026 0.0043; 0.4966 0.9962 0.5021; 0.5029 0.2647 0.2684; 0.4980 0.2636 0.7442; 0.5043 0.5076 0.0034; 0.5002 0.7322 0.2643; 0.7338 0.9843 0.2533; 0.7373 0.0080 0.7503; 0.7385 0.2483 0.9898; 0.7637 0.2408 0.4882; 0.7607 0.4865 0.2462; 0.7534 0.5072 0.7442; 0.7417 0.7501 0.0042; 0.7629 0.7465 0.5094", "Sn": "0.2213 0.5095 0.2490; 0.4895 0.7380 0.7355", "O": "0.1630 0.1481 0.1424; 0.1037 0.1296 0.3826; 0.1488 0.1189 0.6379; 0.0825 0.0879 0.8883; 0.1003 0.3886 0.1333; 0.1647 0.3881 0.3929; 0.0860 0.3669 0.6312; 0.1452 0.3530 0.8813; 0.1508 0.6445 0.1184; 0.0836 0.6272 0.3654; 0.1572 0.6103 0.6097; 0.0946 0.6088 0.8647; 0.0813 0.8948 0.0918; 0.1471 0.8750 0.3498; 0.0947 0.8602 0.6019; 0.1654 0.8463 0.8414; 0.4130 0.1436 0.1306; 0.3547 0.1383 0.3795; 0.4009 0.1138 0.6328; 0.3393 0.1210 0.8877; 0.3542 0.3952 0.1544; 0.4229 0.3842 0.4200; 0.3329 0.3495 0.6595; 0.4012 0.3737 0.8971; 0.4099 0.6537 0.0984; 0.3329 0.6394 0.3413; 0.4105 0.6051 0.5924; 0.3486 0.6267 0.8486; 0.3338 0.9041 0.1033; 0.3970 0.8811 0.3684; 0.3476 0.8577 0.6204; 0.4147 0.8737 0.8670; 0.6619 0.1155 0.1187; 0.6014 0.1099 0.3736; 0.6480 0.1477 0.6259; 0.5878 0.1371 0.8749; 0.6016 0.3722 0.1180; 0.6665 0.3497 0.3558; 0.5802 0.4116 0.6165; 0.6470 0.3841 0.8644; 0.6505 0.6230 0.1418; 0.5792 0.5918 0.3979; 0.6577 0.6532 0.6466; 0.5962 0.6433 0.8847; 0.5840 0.8743 0.1410; 0.6438 0.8540 0.3871; 0.5917 0.8928 0.6459; 0.6663 0.9028 0.9038; 0.9201 0.0981 0.0907; 0.8553 0.1170 0.3510; 0.9024 0.1301 0.6079; 0.8363 0.1486 0.8487; 0.8544 0.3538 0.1180; 0.9149 0.3647 0.3649; 0.8346 0.3870 0.6059; 0.8988 0.3866 0.8610; 0.9022 0.6093 0.1302; 0.8358 0.6080 0.3862; 0.9074 0.6280 0.6284; 0.8485 0.6394 0.8758; 0.8348 0.8500 0.1492; 0.8990 0.8648 0.3869; 0.8494 0.8771 0.6437; 0.9161 0.8931 0.8979"}}, "notes_on_the_results": {"doubts": ["In r²SCAN+rVV10, r²SCAN, PBEsol and HSE06 the tetragonal cell has distorted with the cell's own period, and only 57 to 75% of the Hf and Zr that could have eight bonds keep them. That can halve its permittivity. The other methods are in a less distorted form.", "In r²SCAN+rVV10 the tetragonal cell would deform if it were wholly free, so its permittivity is only that of a held cell. The other methods weren't tested for that.", "In r²SCAN+rVV10 and r²SCAN the monoclinic cell lies 25 to 26% of the way from the pure phase to the polar phase, so its permittivity can be far from an undistorted one's.", "Of two searches for the stress-free monoclinic phase, before any neutral vacancy was added, the less distorted cell was kept, which lay 26% of the way to another phase or variant. The other, at 40%, was 5 meV per formula unit lower in r²SCAN+rVV10."]}, "run_times": ["one phase's search with PET-MAD, and its r²SCAN+rVV10 relaxations in our DFT code, 6 runs (96 atoms): 330 to 774 s each on 8 vCPUs (AMD EPYC, Intel Xeon).", "r²SCAN+rVV10 relaxations and responses to fields and strains, for 2 phases, in our DFT code (96 atoms): 1,556 s on 16 vCPUs (AMD EPYC).", "the phases relaxed again in r²SCAN, in our DFT code, with steps from PET-MAD (96 atoms): 138 s on 8 vCPUs (Intel Xeon).", "r²SCAN relaxations and responses to fields and strains, for 2 phases, in our DFT code (96 atoms): 676 s on 16 vCPUs (AMD EPYC).", "the phases relaxed again in PBEsol, in our DFT code, with steps from PET-MAD (96 atoms): 140 s on 8 vCPUs (AMD EPYC).", "PBEsol relaxations and responses to fields and strains, for 2 phases, in our DFT code (96 atoms): 594 s on 16 vCPUs (Intel Xeon).", "the phases relaxed again in LDA, in our DFT code, with steps from PET-MAD (96 atoms): 106 s on 8 vCPUs (AMD EPYC).", "LDA relaxations and responses to fields and strains, for 2 phases, in our DFT code (96 atoms): 501 s on 16 vCPUs (AMD EPYC).", "HSE06 relaxations and responses to fields and strains, for 2 phases, in our DFT code (96 atoms): 176 s on one H100."]}